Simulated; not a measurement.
{"formula": "LiBaBS3", "space_group": "P2_1/c", "property": "effective masses", "method": {"name": "r²SCAN without spin–orbit coupling or phonons, as the bare bands' conductivity masses, averaged over each edge's carriers at 300 K", "program": "The DFT code and BoltzTraP2 26.3.1", "known_error": "In our tests against HSE06 with spin–orbit coupling, r²SCAN's mean masses were 8% off for the electrons of 12 semiconductors and 13% off for the holes of nine, which were mostly too light."}, "notes": ["A carrier's mass is the harmonic mean over directions.", "The distance to the next band is the least at one k-point, among the states within 0.1 eV of the edge.", "Coordinates of k are in the reciprocal axes of the conventional cell.", "The remaining notes are on the crystal's structure and ground state.", "The gap in r²SCAN is typically 20 to 30% too narrow, by our tests."], "values": {"electron_mass_mₑ": 0.8, "electron_masses_by_direction_mₑ": {"at 10° from the normal to the ab plane": 0.62, "along b": 0.77, "at 10° from a": 1.2}, "electron_density_of_states_mass_mₑ": 0.81, "effective_density_of_conduction_states_at_300_K_per_cm3": 1.8e+19, "conduction_bottom_at": "zone-boundary point k = (0.5, 0, 0)", "distance_to_the_next_conduction_band_eV": 0.29, "hole_mass_mₑ": 1.2, "hole_masses_by_direction_mₑ": {"along b": 0.78, "at 15° from the normal to the ab plane": 0.93, "at 15° from a": 6.4}, "hole_density_of_states_mass_mₑ": 1.7, "effective_density_of_valence_states_at_300_K_per_cm3": 5.4e+19, "valence_top_at": "zone-boundary point k = (0.5, 0, 0)", "distance_to_the_next_valence_band_eV": 0.09}, "structure": {"cell": {"a": 7.616, "b": 8.716, "c": 8.715, "beta": 116.16}, "sites": [["Li", "4e", 0.1146, 0.075, 0.2072], ["Ba", "4e", 0.3139, 0.6315, 0.1894], ["B", "4e", 0.2283, 0.1586, 0.9203], ["S", "4e", 0.0138, 0.1556, 0.7112], ["S", "4e", 0.2857, 0.5158, 0.5475], ["S", "4e", 0.3825, 0.1721, 0.4896]], "relaxed_in": "r²SCAN", "starting_structure": "a measured one from the Crystallography Open Database"}, "ground_state": {"method": "r²SCAN", "program": "dft", "energy_above_hull_meV_per_atom": 0, "magnetic_order": "none"}, "run_times": {"this_property": ["r²SCAN single point with band energies, 5 runs (24 atoms, 20 k-points): from 14 s (bands at 40 k-points) to 45 s (bands at 320 k-points) on 16 vCPUs (AMD EPYC), summing to 2.6 min.", "BoltzTraP2, band interpolation and Boltzmann transport (24 atoms, 4 bands, 508 irreducible k-points): 5 s on 4 vCPUs (AMD EPYC).", "Together these used 42 vCPU-minutes."]}}